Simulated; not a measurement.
{"formula": "CaY3S4", "space_group": "Pmmm", "property": "relaxed structure and formation energy", "method": {"name": "r²SCAN", "program": "dft", "known_error": "On compounds other than oxides and halides in our tests, it missed measured formation enthalpies by 0.06 eV per atom and volumes by 1.6% on average. Its competing phases and elements may have used any of our builds. Put on one zero, their energies agreed within 0.13 meV per atom in nine of ten, but about one magnetic run in fifty ended in another state."}, "notes": ["A learned potential took the relaxation's first steps, and DFT finished it. No distortion of lower symmetry was looked for, except any that an order of spins or orbitals brings, so the crystal may be unstable against one.", "The hull is built from a list of measured and predicted phases of these elements, in the same method. Most of those were relaxed by a learned potential and then loosely by DFT, which in a few left the potential's cell as it was.", "In our tests the cohesive energies of 22 transition metals missed by 0.4 eV per atom on average, and a compound carries its elements' errors in proportion.", "The states at the Fermi level are averaged over about 0.1 eV.", "A label such as Y1 counts that element's sites, in the structure's order.", "The formation energy is relative to fcc Ca, hcp Y (ferromagnetic in r²SCAN, unlike the real metal; the moments lower that metal by about 40 meV per Y atom) and orthorhombic S₈."], "structure": {"cell": {"a": 3.925, "b": 5.544, "c": 7.889}, "sites": [["Ca", "1a", 0, 0, 0], ["Y", "1c", 0, 0, 0.5], ["Y", "2t", 0.5, 0.5, 0.2607], ["S", "1e", 0, 0.5, 0], ["S", "1g", 0, 0.5, 0.5], ["S", "2s", 0.5, 0, 0.2512]], "relaxed_in": "r²SCAN", "before_relaxation": {"source": "a calculated one, made by putting other elements into a structure from the Materials Project or the Crystallography Open Database and relaxing it with the learned potential PET-OMat", "space_group": "Pmmm", "cell": {"a": 3.924, "b": 5.554, "c": 7.901}, "sites": [["Ca", "1a", 0, 0, 0], ["Y", "1c", 0, 0, 0.5], ["Y", "2t", 0.5, 0.5, 0.2618], ["S", "1e", 0, 0.5, 0], ["S", "1g", 0, 0.5, 0.5], ["S", "2s", 0.5, 0, 0.2509]]}}, "values": {"formation_energy_eV_per_atom": -2.307, "energy_above_hull_meV_per_atom": 9, "cohesive_energy_eV_per_atom": 5.59, "band_gap_eV": 0.0, "states_at_fermi_level_per_eV_per_atom": 0.35, "unenhanced_sommerfeld_coefficient_mJ_per_K2_per_mol_of_atoms": 0.84, "density_g_per_cm3": 4.21, "volume_Å3_per_atom": 21.46, "magnetic_order": "none", "dimensions_of_bonding": 3, "is_polar": false, "nearest_neighbours_Å": {"Y–S": 2.72, "Ca–S": 2.77}, "neighbours": {"Ca": "6 S (2 at 2.77 and 4 at 2.79 Å) [CaS₆ octahedron]", "Y1": "6 S (2 at 2.77 and 4 at 2.78 Å) [YS₆ octahedron]", "Y2": "6 S (2 at 2.72, 2 at 2.77 and 2 at 2.84 Å) [YS₆ octahedron]", "S1": "2 Ca at 2.77 Å and 4 Y at 2.84 Å", "S2": "6 Y (4 at 2.72 and 2 at 2.77 Å)", "S3": "4 Y (2 at 2.77 and 2 at 2.78 Å) and 2 Ca at 2.79 Å"}, "shortest_distances_of_other_pairs_Å": {"Y–Y": 3.77, "Ca–Ca": 3.93, "Ca–Y": 3.94}, "lowest_mixture_of_other_formulas": [{"formula": "CaY2S3", "space_group": "P-3m1", "share_of_atoms": 0.75, "formation_energy_eV_per_atom": -2.333, "structure_is_by_analogy": true}, {"formula": "YS", "space_group": "Fm-3m", "share_of_atoms": 0.25, "formation_energy_eV_per_atom": -2.264, "structure_is_from": "the Materials Project"}], "energy_above_that_mixture_meV_per_atom": 9}, "notes_on_the_results": {"notes": ["Through its 6 S, Ca shares edges with 2 Ca and 10 Y, and corners with 2 Ca (Ca–S–Ca 180°) and 4 Y. Through its 6 S, Y1 shares edges with 2 Ca and 10 Y, and corners with 4 Ca and 2 Y (Y–S–Y 180°). Through its 6 S, Y2 shares edges with 4 Ca and 8 Y, and corners with 6 Y (Y–S–Y 177 to 180°).", "Another structure of this formula, one from Alexandria in space group I4/mmm, lies 4 meV per atom above the crystal, which counts as a tie, and has nearly the same volume.", "No lower state came from starting with parallel spins."]}, "run_times": {"relaxation_and_ground_state": ["The learned potential PET-MAD, first guess at the structure, which DFT may not use (8 atoms): 9 s on 4 vCPUs (Intel Xeon).", "r²SCAN single point, 4 runs (8 atoms): from 15 s (210 k-points, light settings) to 44 s (210 k-points, spin-polarised, light settings) on 4 vCPUs, summing to 93 s.", "r²SCAN single point (8 atoms, 500 k-points): 8 s on 16 vCPUs (Intel Xeon).", "r²SCAN relaxation (8 atoms, 210 k-points, 5 steps): 19 s on 4 vCPUs (Intel Xeon 6975P-C).", "r²SCAN single point with band energies (8 atoms, 280 k-points, bands at 240 k-points): 26 s on 4 vCPUs (Intel Xeon 6975P-C).", "Together these used 12 vCPU-minutes."]}}